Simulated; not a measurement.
{"formula": "RbDyS2", "space_group": "R-3m", "property": "point defect", "of": {"defect": "Zr on Dy's site"}, "method": {"name": "DD-RSH-CAM supercell at one k-point, with the atoms held where r²SCAN+rVV10 left them after a search in PBEsol, and corrected for its size", "program": "VASP 6.6.1, with our DFT code for the band gap and the permittivities, and pydefect 0.10.1 for the correction", "known_error": "Seventeen donors' levels were 0.19 eV from measured ones on average, but the six deeper than 0.1 eV were 0.4 off and the worst 1.7."}, "notes": ["Charges from +1 to −3 were calculated, in a supercell of 48 atoms whose images lie 11.3 Å apart. There, at one mean-value k-point, away from Γ, VASP relaxed 18 defect structures with PBEsol, and then, with r²SCAN+rVV10, the best at each charge that the defect held. A relaxation stops, often at its first step in the second functional, once it is predicted to gain under 4 meV more in the first or 8 meV in the second, and that gain is counted. One that runs out of steps may have up to 50 meV left. The size correction (after Kumagai and Oba) uses a static permittivity of 7.3 to 13.0 by axis.", "Where Zr has a partly filled d or f shell, its levels are less sure, since its structures and spins come from semilocal functionals, and a hybrid too can misplace such a shell.", "Each charge's spin was chosen at a k-point that splits degenerate levels, and in PBEsol unless another came close there, so a higher one may be the true one. Only the nearest neighbours are listed, so longer bonds may be left out.", "The remaining notes are on the crystal's structure and ground state.", "Dy is calculated as trivalent, with its 4f electrons held in the core, so their moment and levels are left out. Its PAW file is pslibrary's, regenerated with an added f projector that was set by agreement with VASP.", "The gap in r²SCAN+rVV10 is usually too narrow, but the 4f levels that are left out, above all Pr's and Tb's, can really lie inside a wide gap, and make the real one narrower still."], "caution": "Some of these results are doubtful; see the notes after them.", "structure": {"cell": {"a": 4.036, "c": 22.828}, "sites": [["Rb", "3a", 0, 0, 0], ["Dy", "3b", 0, 0, 0.5], ["S", "6c", 0, 0, 0.2312]], "relaxed_in": "r²SCAN+rVV10", "starting_structure": "a measured one from the Crystallography Open Database"}, "values": {"host_band_gap_eV": 3.95, "stable_charges": [1, 0, -1], "further_charges_may_be_stable": true, "transition_levels": [{"charges": "+1/0", "above_valence_band_eV": 3.16, "below_conduction_band_eV": 0.79}, {"charges": "0/-1", "above_valence_band_eV": 3.86, "below_conduction_band_eV": 0.09}]}, "ground_state": {"method": "r²SCAN+rVV10", "program": "our DFT code", "energy_above_hull_meV_per_atom": 0, "magnetic_order_without_4f_moments": "none"}, "notes_on_the_results": {"notes": ["VASP then ran DD-RSH-CAM on four of the defect's structures and on the perfect cell, with the atoms held. Those are the states that were stable in r²SCAN or might become so, with any other spin that lay lowest in PBEsol but that neither of the two could hold, and the hybrid hasn't tested any other charge. The valence-band top is the perfect cell's highest level, moved by r²SCAN's step from its k-point to the true top, and the gap of 3.9 eV is DD-RSH-CAM's by our DFT code. The 4f electrons of Dy are held in the core, so any band edge, level or trapping that they would bring is left out. DD-RSH-CAM's share of exact exchange falls from 100% at short range to 22% at long range, which is the inverse of the crystal's electronic permittivity, and is half way between at 0.4 Å.", "As the Fermi level rises through the gap, the defect's charge goes from +1 to 0, then −1. (+1/0) lies 3.16 eV above the valence-band top and 0.79 eV below the conduction-band bottom. (0/−1) lies 3.86 eV above the valence-band top and 0.09 eV below the conduction-band bottom.", "Counting from the valence-band top, the study from r²SCAN+rVV10's energies, in HSE06's gap of 3.2 eV, has (+1/0) at 2.45 eV. That puts (+1/0) 0.74 eV below HSE06's conduction-band bottom. That study's energy at a charge of 0 isn't plain r²SCAN's, whose self-interaction tends to spread a carrier. The trapped electron's energy is taken from its orbital, as calculated in the same structure without that carrier.", "At a charge of +1, it has 6 S at 2.61 Å, where Dy had 6 S at 2.76 Å. At a charge of 0, with one unpaired electron and 83% of the atoms' spin on one Zr, it has 6 S at 2.65 to 2.69 Å, where Dy had 6 S at 2.76 Å. At a charge of −1, with two unpaired electrons and 62% of the atoms' spin on one Zr, it has 6 S at 2.69 to 2.72 Å, where Dy had 6 S at 2.76 Å.", "With self-interaction taken out, the study in r²SCAN traps an electron 0.74 eV from the conduction-band bottom, at a charge of 0. Methods can differ by half an eV or more on such a carrier, even on one structure.", "No starting structure put a second electron into the first one's distortion, so a state with two may lie lower than any here, which would deepen its level or add one.", "The level (0/−1) lies so near the conduction-band bottom that the charge −1 may not be stable."]}, "run_times": {"this_property": ["Our DFT code, r²SCAN DFPT permittivity and Born charges with their ground state (4 atoms, 100 k-points, 240-point k-mesh for the field's response in a reduced basis, 1,400-point k-mesh for the sum of the electric susceptibility): 2.0 min on 4 vCPUs (AMD EPYC).", "Our DFT code, RPA@r²SCAN dielectric matrix at one q-point with its ground state (4 atoms, 4 k-points, 964 empty bands, 150 eV screening cutoff): 6 s on 16 vCPUs (AMD EPYC).", "Our DFT code, DD-RSH-CAM single point (4 atoms, 100 k-points): 14 s on 16 vCPUs (AMD EPYC).", "Our DFT code, r²SCAN single point, 2 runs (4 atoms): 5 s (100 k-points) and 6 s (432 k-points) on 4 vCPUs (AMD EPYC).", "Our DFT code, r²SCAN single point with band energies, 3 runs (4 atoms): from 5 s (100 k-points, bands at 8 k-points) to 6 s (196 k-points, bands at 4 k-points) on 4 vCPUs (AMD EPYC), summing to 17 s.", "Our DFT code, HSE06 single point (4 atoms, 100 k-points): 11 s on 16 vCPUs (AMD EPYC).", "Our DFT code, r²SCAN DFPT Γ-point phonons, permittivity and Born charges with their ground state (4 atoms, 100 k-points, 240-point k-mesh for the field's response in a reduced basis, 1,400-point k-mesh for the sum of the electric susceptibility): 2.7 min on 4 vCPUs (AMD EPYC).", "pydefect, finite-size charge corrections, 28 runs: 2 to 3 s each on 4 vCPUs (AMD EPYC), summing to 66 s.", "Its runs, timed or not, include those on the perfect crystal, and the semilocal search for the defect's structures."]}}